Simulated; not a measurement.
{"formula": "Cs2UNpS4", "space_group": "P2/m", "property": "magnetic ground state among collinear orders", "method": {"name": "r²SCAN+rVV10", "program": "dft", "known_error": "On compounds of Ce, Yb and the actinides in our tests, it told rightly whether a magnet has a net moment or is an antiferromagnet in 29 of 41, and gave moments to 30 of 43 that have no magnetic order."}, "notes": ["The moments are spins alone, and a site's is that within a sphere whose radius is about 0.4 of its atom's shortest bond.", "A label such as S1 counts that element's sites, in the structure's order.", "The values with spin–orbit coupling rest on a further run, with no atom moved and the spins started along c. All the others leave it out. A small change in an actinide's spin doesn't show that the coupling matters little.", "A partly filled 5f shell has several states in r²SCAN, and a calculation can end in one that is up to 0.1 eV per atom above the lowest, with another gap and another ranking of the magnetic orders.", "The moments on uranium and neptunium are the spins alone, without the orbital moment, which opposes the spin and is usually as large or larger. The real moments on uranium and neptunium, and their order, may be quite different, or they may vanish.", "r²SCAN puts the filled 5f levels of uranium and neptunium too high and the empty ones too low, which can close a gap.", "r²SCAN+rVV10 can give a metal moments that are too large, or that the real one lacks, and can choose the wrong order."], "caution": "Some of these results are doubtful; see the notes after them.", "values": {"magnetic_order": "antiferromagnetic", "kind_of_order_is_decided_in_this_method": false, "net_moment_μB_per_formula_unit": 0.0, "site_moments_μB": {"U": [2.5, -2.5], "Np": [3.65, -3.65], "S1": [0.04, -0.04], "S2": [0.03, -0.03]}, "with_spin_orbit": {"sizes_of_spin_moments_μB": {"U": 2.36, "Np": 3.51}}, "without_it_on_the_same_k_points": {"sizes_of_spin_moments_μB": {"U": 2.5, "Np": 3.65}}, "list_of_orders": [{"order": "spins opposed in none of the Np–U pairs at 4.15 Å, none of the Np–Np pairs at 7.19 Å and half of the U–U pairs at 8.43 Å", "energy_meV_per_magnetic_atom": -12.5}, {"order": "the ground state's order (spins opposed in none of the Np–U pairs at 4.15 Å, none of the Np–Np pairs at 7.19 Å and all of the U–U pairs at 8.43 Å)", "energy_meV_per_magnetic_atom": -4.8}, {"order": "spins opposed in half of the Np–U pairs at 4.15 Å, all of the Np–Np pairs at 7.19 Å and none of the U–U pairs at 8.43 Å", "energy_meV_per_magnetic_atom": -1.6}, {"order": "parallel spins", "energy_meV_per_magnetic_atom": 0}, {"order": "spins opposed in all of the Np–U pairs at 4.15 Å, none of the Np–Np pairs at 7.19 Å and all of the U–U pairs at 8.43 Å", "energy_meV_per_magnetic_atom": 19.9}, {"order": "Np opposed to U (spins opposed in all of the Np–U pairs at 4.15 Å, none of the Np–Np pairs at 7.19 Å and none of the U–U pairs at 8.43 Å)", "energy_meV_per_magnetic_atom": 22}]}, "structure": {"cell": {"a": 7.212, "b": 4.157, "c": 8.381, "beta": 106.69}, "sites": [["Cs", "1a", 0, 0, 0], ["Cs", "1e", 0.5, 0.5, 0], ["U", "1f", 0, 0.5, 0.5], ["Np", "1g", 0.5, 0, 0.5], ["S", "2m", 0.2265, 0, 0.6852], ["S", "2n", 0.2702, 0.5, 0.314]], "relaxed_in": "r²SCAN+rVV10", "starting_structure": "a calculated one from the Alexandria database"}, "ground_state": {"method": "r²SCAN+rVV10", "program": "dft", "energy_above_hull_meV_per_atom": 0}, "notes_on_the_results": {"notes": ["By their coarse meshes of k-points, the list's energies can be several meV off.", "The magnetic order is undecided, since the lowest states are too close to rank with confidence. One of them has a net moment of 7.0 μB per formula unit, and the values are for another. Spins are parallel out to 8.32 Å, and opposed in all of the Np–U pairs at 8.38 Å and in all of the Np–Np pairs at 8.38 Å. The spins form alternating (001) layers, 8.0 Å apart.", "This is the lowest state found from 16 collinear starts. The list's distances and energies, per U or Np atom, are from rougher runs with fewer k-points, on the structure relaxed from parallel spins. With the two compared states relaxed and with the full k-points, this state lies 1.6 meV per U or Np atom below parallel spins. The order that is lowest in the list ends 18.7 meV per U or Np atom above this one. The list leaves out further states, from −1.4 up."]}}